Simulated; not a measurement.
{"series": "MoCp2* + H* → Mo(Cp)* + CpH* (CpH is cyclopentadiene, C5H6) (Cp is cyclopentadienyl, C5H5), on the clean faces of conductors", "what_changes": "the face", "about": "These values are gathered from the members' own records, and the series may have further members that aren't given here. A pair of members is compared in the methods that have both. The methods disagree on it if two put it in opposite orders, each by more than any stated margin, and it's otherwise too close to tell if one is within that margin. Signs are counted likewise. A percentage is null where the mean size is within the margin. Agreement between methods doesn't show that they're right.", "quantities": [{"quantity": "the reaction's energy, in eV", "methods_and_checks": ["Plane-wave PAW DFT. rev-vdW-DF2 made the structures and vibrations, from starts that learned potentials proposed, and r²SCAN+rVV10, optB88-vdW and RPBE are single points on those structures. optB88-vdW is close kin to rev-vdW-DF2, so their agreement shows little, and RPBE has no dispersion, so it binds large fragments too weakly. A star marks what is adsorbed. Each fragment is alone in its cell on a clean face, where a film that grows is crowded and rough. Energies are electronic, with no zero-point energy unless they say so. Against 9 binding energies of H, O and small molecules on Ru, Rh and Ir, derived from measurements, the mean absolute error was 0.33 eV (29% of the mean size) in rev-vdW-DF2, 0.49 (43%) in r²SCAN+rVV10, 0.33 (29%) in optB88-vdW and 0.29 (25%) in RPBE. In rev-vdW-DF2, all of them were too strong. RPBE's error is mostly that of NH₃ and two alkanes, which it binds too weakly or not at all. In rev-vdW-DF2, 7 differences between them of over 0.2 eV (0.61 on average) were 25% off, and 100% had the right sign. So rev-vdW-DF2 missed our pass mark (0.2 eV and 25%, with differences under 50% off and 85% right in sign). Trends between faces are barely tested. No measured case had a halogen, a precursor or a large ligand, or was on Mo or a compound. In all 26 whole reactions that were checked against tabulated enthalpies (of metal halides, carbonyls and RuO₄), all four methods put the way from the gaseous precursor to the film too far uphill, by a mean 1.6 to 1.9 eV a molecule (47% to 57% of the mean size). Their spread doesn't show this error, and how it's shared among the steps is unknown."], "members": [{"member": "Mo(110)", "note": "MoCp2* has a ring that lies on the slab, and holds its Mo by only one carbon, so it's well on the way to splitting. Mo(Cp)* has a ring that lies on the slab, and holds its Mo by only one carbon, so it's well on the way to splitting.", "rev-vdW-DF2": 0.58, "r²SCAN+rVV10": 0.64, "optB88-vdW": 0.6, "RPBE": 0.78}, {"member": "Mo(111)", "note": "MoCp2* has a ring that lies on the slab, and holds its Mo by only one carbon, so it's well on the way to splitting.", "rev-vdW-DF2": 0.02, "r²SCAN+rVV10": 0.07, "optB88-vdW": -0.07, "RPBE": -0.44}, {"member": "Mo(321)", "note": "MoCp2* has a ring that lies on the slab, and holds its Mo by only one carbon, so it's well on the way to splitting.", "rev-vdW-DF2": 0.57, "r²SCAN+rVV10": 0.72, "optB88-vdW": 0.58, "RPBE": 0.46}, {"member": "Mo₃Si(110)", "note": "MoCp2* has a ring that lies on the slab, and holds its Mo by only one carbon, so it's well on the way to splitting.", "r²SCAN+rVV10": -1.49, "optB88-vdW": -1.52, "RPBE": -1.71}, {"member": "Mo₅Si₃(110)", "rev-vdW-DF2": -0.84, "r²SCAN+rVV10": -0.91, "optB88-vdW": -0.81, "RPBE": -0.87}, {"member": "hexagonal MoSi₂(10-11)", "note": "MoCp2* moves an atom of the slab by 0.86 Å, so it doesn't simply lie on the face as that was cut.", "rev-vdW-DF2": -0.16, "r²SCAN+rVV10": -0.12, "optB88-vdW": -0.28, "RPBE": -0.94}, {"member": "tetragonal MoSi₂(110)", "rev-vdW-DF2": -0.34, "r²SCAN+rVV10": -0.43, "optB88-vdW": -0.35, "RPBE": -0.43}, {"member": "tetragonal MoSi₂(112)", "rev-vdW-DF2": -2.16, "r²SCAN+rVV10": -2.22, "optB88-vdW": -2.06, "RPBE": -2.35}, {"member": "β-Mo₂N(001)", "note": "MoCp2* has a ring that lies on the slab, and holds its Mo by only one carbon, so it's well on the way to splitting.", "rev-vdW-DF2": -0.05, "r²SCAN+rVV10": -0.11, "optB88-vdW": -0.16, "RPBE": -0.5}]}, {"quantity": "the barrier, as the rise from the reactants to the highest of them, the top and the products, in eV", "methods_and_checks": ["Plane-wave PAW DFT. rev-vdW-DF2 made the structures and vibrations, from starts that learned potentials proposed, and r²SCAN+rVV10, optB88-vdW and RPBE are single points on those structures. optB88-vdW is close kin to rev-vdW-DF2, so their agreement shows little, and RPBE has no dispersion, so it binds large fragments too weakly. A star marks what is adsorbed. Each fragment is alone in its cell on a clean face, where a film that grows is crowded and rough. Energies are electronic, with no zero-point energy unless they say so. Against 15 barriers of small molecules on Ru, Rh, Ir and NiAl, derived from measurements (three are those of functionals that match molecular beams, one of them RPBE), the mean absolute error was 0.41 eV (46% of the mean size) in rev-vdW-DF2, 0.50 (55%) in r²SCAN+rVV10, 0.35 (39%) in optB88-vdW and 0.16 (18%) in RPBE. On average rev-vdW-DF2 put the 7 from the gas 0.56 eV (77%) too low, the 5 splittings on the surface 0.29 eV (31%) too low and the 3 recombinations 0.28 eV (22%) too high. In rev-vdW-DF2, 29 differences between them of over 0.2 eV (0.87 on average) were 58% off, and 86% had the right sign. So rev-vdW-DF2 missed our pass mark (0.2 eV and 25%, with differences under 50% off and 85% right in sign). RPBE met it. Trends between faces are barely tested. No measured case had a halogen, a precursor or a large ligand, or was on Mo or a silicide. In all 26 whole reactions that were checked against tabulated enthalpies (of metal halides, carbonyls and RuO₄), all four methods put the way from the gaseous precursor to the film too far uphill, by a mean 1.6 to 1.9 eV a molecule (47% to 57% of the mean size). Their spread doesn't show this error, and how it's shared among the steps is unknown."], "members": [{"member": "Mo(110)", "note": "MoCp2* has a ring that lies on the slab, and holds its Mo by only one carbon, so it's well on the way to splitting. Mo(Cp)* has a ring that lies on the slab, and holds its Mo by only one carbon, so it's well on the way to splitting. ", "rev-vdW-DF2": 1.66, "r²SCAN+rVV10": 1.78, "optB88-vdW": 1.53, "RPBE": 1.45}, {"member": "Mo(111)", "note": "MoCp2* has a ring that lies on the slab, and holds its Mo by only one carbon, so it's well on the way to splitting. ", "rev-vdW-DF2": 1.36, "r²SCAN+rVV10": 1.5, "optB88-vdW": 1.42, "RPBE": 1.39}, {"member": "Mo(321)", "note": "The saddle's mode hardly changes the reacting Mo–C or C–H distance, so it's mainly another motion, such as a turn, a slide or an approach to the slab. MoCp2* has a ring that lies on the slab, and holds its Mo by only one carbon, so it's well on the way to splitting. ", "rev-vdW-DF2": 1.39, "r²SCAN+rVV10": 1.59, "optB88-vdW": 1.39, "RPBE": 1.41}, {"member": "Mo₃Si(110)", "note": "MoCp2* has a ring that lies on the slab, and holds its Mo by only one carbon, so it's well on the way to splitting. ", "r²SCAN+rVV10": 0.81, "optB88-vdW": 0.58, "RPBE": 0.34}, {"member": "Mo₅Si₃(110)", "note": "The saddle's mode hardly changes the reacting Mo–C or C–H distance, so it's mainly another motion, such as a turn, a slide or an approach to the slab. ", "rev-vdW-DF2": 2.03, "r²SCAN+rVV10": 2.2, "optB88-vdW": 1.99, "RPBE": 2.08}, {"member": "hexagonal MoSi₂(10-11)", "note": "On the lowest proposed path DFT couldn't converge this step's saddle, so the barrier is only an estimate, which may be too high or too low. MoCp2* moves an atom of the slab by 0.86 Å, so it doesn't simply lie on the face as that was cut. ", "r²SCAN+rVV10": 1.62, "optB88-vdW": 1.41, "RPBE": 1.28}, {"member": "tetragonal MoSi₂(110)", "rev-vdW-DF2": 1.41, "r²SCAN+rVV10": 1.35, "optB88-vdW": 1.33, "RPBE": 1.04}, {"member": "tetragonal MoSi₂(112)", "note": "The top moves distant atoms of the slab by up to 0.51 Å, so its energy may include a change of the face itself. ", "rev-vdW-DF2": 1.23, "r²SCAN+rVV10": 1.31, "optB88-vdW": 1.28, "RPBE": 1.33}, {"member": "β-Mo₂N(001)", "note": "On the lowest proposed path DFT couldn't converge this step's saddle, so the barrier is only an estimate, which may be too high or too low. MoCp2* has a ring that lies on the slab, and holds its Mo by only one carbon, so it's well on the way to splitting. ", "r²SCAN+rVV10": 2.31, "optB88-vdW": 2.29, "RPBE": 2.32}]}]}